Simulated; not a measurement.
{"formula": "La3Co2Ga3", "space_group": "C2/m", "property": "orbital make-up of the electronic states", "method": {"name": "r²SCAN, with Löwdin's projections of the states", "program": "our DFT code", "known_error": "In our tests on 61 crystals, our DFT code and VASP agreed within 0.05 eV on a centre and 1 point on a share nine times in ten, but another choice of orbitals often changes a share by 10 to 60% of itself, and typically moves a centre by 0.1 eV, or by 0.3 for an early metal's d and 0.7 for a metal's p."}, "notes": ["Our DFT code projects the states on free atoms' orbitals, made orthogonal by Löwdin's method, and our own script averages over energy, so counts and shares are approximate.", "A shell's centre is the mean energy of the middle 80% of its filled states, over all its element's atoms, and its marks are the means around their 10% and 90% points. Its count includes its share of the bonds, so a formally empty shell has one too.", "Energies are from the Fermi level, and states are counted down to −12 eV, or −17 for La 5d, Ga 4s and Ga 4p. A shell may have gaps between its marks, so its centre is a mean and needn't be a level. Weight in a distant band can pull a mark far out, and the centre too.", "Densities of states are of both spins, and are converged to about 5%, except beside narrow peaks and in dips. Those at the Fermi level are averaged over about 0.1 eV, so beside a steep edge they take in its tail.", "The rest of the states lies in shells that aren't named, such as most elements' outer s, or in no orbital, as between the atoms. Most metals' empty p shells aren't projected on, so their neighbours' counts and shares take in part of that weight.", "The d shell of La is wide enough to take in part of the neighbours' states, so its weight in the filled states and at the Fermi level can be too high.", "The f shell of La is empty in the free atom, so its count is mixed in from other states, and its weight in the filled states and at the Fermi level depends much on the projection.", "The remaining notes are on the crystal's structure and ground state.", "r²SCAN puts the magnetic metals Cr, Fe and Co too low in energy beside many of their compounds, so one that has been made can seem unstable, most of all where that element is among its competing phases."], "values": {"filled_shells": {"La 5d": {"electrons_per_atom": 2.2, "centre_eV": -2.27, "lower_mark_eV": -6.1, "upper_mark_eV": -0.5}, "La 4f": {"electrons_per_atom": 0.2, "centre_eV": -1.36, "lower_mark_eV": -3.3, "upper_mark_eV": -0.4}, "Co 3d": {"electrons_per_atom": 7.9, "centre_eV": -1.68, "lower_mark_eV": -2.8, "upper_mark_eV": -0.7}, "Ga 4s": {"electrons_per_atom": 1.2, "centre_eV": -6.28, "lower_mark_eV": -7.4, "upper_mark_eV": -3.7}, "Ga 4p": {"electrons_per_atom": 2.1, "centre_eV": -1.92, "lower_mark_eV": -4.5, "upper_mark_eV": -0.5}}, "states_at_the_fermi_level_per_eV_per_atom": 0.5, "mean_states_per_eV_per_atom_in_ranges_from_the_fermi_level": {"−1.5 to 0 eV": 1.0, "−0.3 to 0 eV": 0.49, "0 to 0.3 eV": 0.55, "0 to 1.5 eV": 0.75}, "shares_at_the_fermi_level_percent": {"La 5d": 30, "Co 3d": 29, "Ga 4p": 27, "La 4f": 5, "Ga 4s": 2, "the rest": 7}, "states_at_the_fermi_level_per_eV_per_atom_of_its_element": {"La 5d": 0.41, "La 4f": 0.071, "Co 3d": 0.58, "Ga 4s": 0.024, "Ga 4p": 0.36}}, "structure": {"cell": {"a": 16.261, "b": 4.374, "c": 4.996, "beta": 100.14}, "sites": [["La", "2a", 0, 0, 0], ["La", "4i", 0.1623, 0, 0.5678], ["Co", "4i", 0.2098, 0, 0.0677], ["Ga", "2d", 0, 0.5, 0.5], ["Ga", "4i", 0.3521, 0, 0.9514]], "relaxed_in": "r²SCAN", "starting_structure": "a calculated one from the Open Quantum Materials Database"}, "ground_state": {"method": "r²SCAN", "program": "our DFT code", "energy_above_hull_meV_per_atom": 60, "magnetic_order": "none"}, "notes_on_the_results": {"notes": ["Within 1.5 eV of the Fermi level the density of states, per eV and atom and averaged over about 0.1 eV, is highest (1.61) at −0.95 eV. It stays above half of that from −2.73 to −0.53 eV, which reaches beyond those 1.5 eV. Within 1.5 eV of the Fermi level it is lowest (0.46) at −0.15 eV."]}, "run_times": {"this_property": ["Our DFT code, r²SCAN single point with density of states (8 atoms, 567 k-points, 3,584-point k-mesh for the density of states): 71 s on 16 vCPUs (AMD EPYC)."]}}